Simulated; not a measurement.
{"film": "amorphous In–Ga–Zn oxide (In:Ga:Zn = 2:1:2)", "defect": "an oxygen vacancy", "series": "Oxygen vacancies in amorphous In–Ga–Zn oxide (In:Ga:Zn = 2:1:2), from site to site", "method": "Plane-wave PAW DFT in our DFT code, at the one k-point (¼, ¼, ¼) and at the film's own fixed lattice. r²SCAN found the structures, with the middle of a smooth cutoff at 330 eV in the searches and then at 540 eV. HSE06, DD-PBE0 and HISS are single points at those structures, at 510 eV. DD-PBE0 has 1/ε∞ = 0.265 of exact exchange, by the film's calculated ε∞, and HISS is a double range-separated hybrid. An even number of electrons was relaxed without spin, and then tested for a lower magnetic state in r²SCAN, but in the hybrids only at saddles with a narrow gap. \"HSE06, relaxed\" is no single point, but has each structure converged again in HSE06. At each charge DFT relaxed starting structures about the site, and for a full shell that stayed there a learned potential proposed more. The lowest form at the site was taken, which needn't be the lowest in the cell. Where hops were searched, it then settled, step by step, into any lower minimum that it reaches with its electrons kept, either over less than 0.2 eV or, if that minimum is no hop away, by a way no higher than its lowest hop. Values are for the settled form unless they say otherwise. A vacancy lies at that O site of the perfect film which is left over when all O are matched to those by the least movement, so it can move while trapped electrons stay on some of the same metals. An ionised one often settles at another site, and its main level then includes that move. Annealing, which wasn't done, would let an ionised one find lower sites and the glass close up further about it, and so raise its levels. A formation energy has the Fermi level at the conduction edge, counts O from ½O₂ and H from ½H₂ at rest, and has Kumagai and Oba's correction for a charge's images. A level (q/q′) is the Fermi level at which those charges tie. Levels are counted from the same method's conduction edge in the perfect cell, with its atoms at rest, so a negative one is in the gap and a positive one in the band. That edge is at Γ, from a 2×2×2 mesh. Electrons that spread over more than a quarter of the atoms are the band's, and give no value. Atoms' shares and charges, lengths and harmonic wavenumbers are r²SCAN's. A free energy adds the ideal gas and three modes for each atom that comes or goes, and no other change in the film's vibrations or edges. To see whether the glass itself had relaxed, each full shell's form was undone, with any missing O put back in the best of up to 25 holes. A form one hop away wasn't, and may include such a gain. It's the end of one of the lowest few hops, and others may end lower. In, Ga and Zn count as bonded to O within 2.65, 2.35 and 2.5 Å, and to H within 2.45, 2.2 and 2.25. A bond to O is broken or made if it passes that by 0.15 Å on both sides. Coordinates are in Å from the O, the vacant site, the H or the middle of two H.", "film's_making": "The film is modelled by 7 cubic, periodic and stoichiometric cells of 161 atoms, with no surface and no hydrogen of their own. A learned potential cooled each from a melt, at 10 K/ps from 1,900 to 700 K, at no pressure. 1 more of this film's cells was dropped for beginning to crystallise. r²SCAN relaxed the cells to zero pressure, though a cube keeps a shear stress of about 1 GPa, and aged them: it put a vacancy (neutral, and +2) or a proton at each O, or a hydride beside each metal atom, relaxed, undid that and relaxed again, and kept any form that was over 0.04 eV lower with no O–O or metal–metal bond. A wider search can still find lower ones. A sputtered or ALD film isn't made so, and its structure may differ.", "known_errors": "At 34 sites r²SCAN's search was repeated with twice the effort and another seed. Of their 60 forms, 49 kept their energy within 0.05 eV. Seven came out lower, by up to 0.4 eV (about 30% of r²SCAN's gap), and four higher, by up to 0.75. Forms in five compositions were relaxed again in cells eight times as large, in r²SCAN at the lower cutoff and with no new search. Some bare vacancies then gave their electrons to the band, and fell by 0.4 to 1.5 eV (30% of r²SCAN's gap or more), so the small cell can hold forms that a film wouldn't. They were all three neutral ones whose filled level lay within 0.3 eV of the conduction edge, three of 13 from there to 0.7, and seven of nine at +1 within 0.6, but none of 13 deeper forms. With electrons kept at the defect, 39 levels moved by 0.05 eV (root mean square; 4% of that gap), and 81 formation energies by 0.06, but 20 others, in which more than five atoms move over 0.5 Å, by 0.18 (15%). At the same structures, 16 r²SCAN levels differed in VASP by 0.04 eV, and 40 formation energies by 0.07 (root mean squares; 3 and 5% of the gap). From each method's conduction edge, 29 levels lay on average 0.57 eV higher in r²SCAN than in the RPA with G₀W₀'s edge, and 0.40 higher in HSE06 (19 and 14% of G₀W₀'s gap). DD-PBE0's and HISS's differed from the RPA's by 2 and 5% of it (root mean squares), though their gaps are 17% wider. Where the ionised vacancy barely stays at its site, how far it settles depends on the search. ", "lab_check": "We found no measured thermodynamic level or formation energy of this defect in an amorphous film, so those and their trends with composition are unchecked. In crystalline ZnO, each method makes the vacancy deep, with no stable +1 charge, as is observed. Its filled level's depth there was 32% (1.0 eV) less than its absorption peak's energy in HSE06, which misses our bar of 0.8 eV, and 9 to 11% less in DD-PBE0 and HISS. With no bar set, 53 neutral vacancies' filled levels in amorphous InGaZnO₄ were compared with the mean optical depths of states in two sorts of transistor, which were put down to vacancies only by comparison with DFT. On average HSE06's were 17 and 31% too shallow, DD-PBE0's 36 and 13% too deep, and HISS's within 15%. HSE06's gap of amorphous InGaZnO₄ is 21% under measured ones, and DD-PBE0's and HISS's are 8 to 9% over.", "cell": {"atoms": "In28 Ga14 Zn28 O91", "side_Å": 12.76, "film's_density_g/cm³": 6.03}, "site": "cell 5, site 157 (InGaZn), an O that was chosen at random, apart from its cell's others", "that_O_in_the_perfect_film": {"its_metals_(and_how_many_O_each_has)": "Ga at 1.80 Å (4 O), Zn at 1.96 Å (4 O), In at 2.10 Å (5 O)", "Bader_charge_e": -1.29, "electron's_potential_energy_over_the_mean_at_O_eV": -0.21, "atoms_within_3.5_Å_xyz": "O 0.00 0.00 0.00; Ga -0.64 0.52 -1.60; Zn 0.95 1.59 0.64; In 1.45 -1.51 0.18; O -1.84 1.85 -1.24; O 1.12 -2.01 -1.87; O 1.31 1.17 2.47; O 0.76 -2.18 1.98; O 2.02 2.16 -0.83; O -1.54 -0.84 -2.57; O 0.26 1.08 -3.10; O -0.26 3.14 0.98; In 0.43 -0.58 3.24; Zn -2.18 2.53 0.55; Ga -0.66 -2.47 -2.25; O 3.33 -0.76 0.43; O -1.67 -1.47 2.67"}, "cell's_gap_eV": {"r²SCAN": 1.16, "HSE06": 2.26, "DD-PBE0": 3.1, "HISS": 3.17, "HSE06, relaxed": 2.3}, "calculated_static_permittivity_in_the_correction": 13.2, "charges": [{"charge": "+2", "starting_structures": "29, of which 4 went to another place or bonding", "has_settled_at_another_O_site": {"its_metals_(and_how_many_O_each_has)": "Ga at 1.97 Å (5 O), In at 2.13 Å (7 O), In at 2.17 Å (5 O), Zn at 2.40 Å (5 O)", "Bader_charge_e": -1.3, "electron's_potential_energy_over_the_mean_at_O_eV": 0.61}, "from_the_chosen_site_Å": 5.66, "film's_change": {"furthest_move": "O by 3.10 Å", "move_over_0.5_Å": "7 O, 3 Zn and 1 In", "bonds_broken": "2 In–O, 1 Ga–O and 3 Zn–O", "bonds_made": "2 In–O, 3 Ga–O and 5 Zn–O"}, "atoms_within_3.5_Å_xyz": "O 1.14 -1.11 0.35; In -1.21 -1.79 -0.48; Ga 0.41 -0.85 2.05; In -1.48 1.76 0.30; Zn 2.27 0.50 0.27; O -0.78 0.69 2.18; O -2.46 0.00 -0.45; O -0.97 -2.06 1.59; O 2.25 0.37 -1.74; O -0.79 2.25 -1.68; O 0.39 2.81 0.68; O 1.89 0.64 2.24; O -0.19 -2.07 -2.26; Zn 1.02 1.83 -2.28; Ga 1.35 -1.09 -2.62", "formation_energy_eV": {"r²SCAN": 1.43, "HSE06": 1.75, "DD-PBE0": 2.51, "HISS": 2.95, "HSE06, relaxed": 1.78}, "of_which_the_images'_correction_in_r²SCAN_eV": 0.39, "formation_energy_at_the_chosen_site,_before_it_settles_eV": {"r²SCAN": 3.42, "HSE06": 3.78, "DD-PBE0": 4.56, "HISS": 5.11, "HSE06, relaxed": 3.86}}, {"charge": "+1", "starting_structures": "4, of which 1 gave electrons to the conduction band and 1 trapped their charge elsewhere in the film", "trapped_electrons": {"of_the_highest_filled_level": "Zn with 3 O has 16% (and gains 0.24 e), Ga with 4 O has 14% (and gains 0.25 e), In with 4 O has 9% (and gains 0.23 e)", "closest_of_those_metals": "Zn–Ga at 2.88 Å, against 2.95 in the perfect film"}, "film's_change": {"furthest_move": "O by 0.71 Å", "move_over_0.5_Å": "2 O", "bonds_broken": "2 In–O", "bonds_made": "2 Ga–O"}, "trapped_electrons'_Kohn–Sham_level_eV": {"r²SCAN": -0.69, "HSE06": -1.29, "DD-PBE0": -2.06, "HISS": -1.87, "HSE06, relaxed": -1.21}, "formation_energy_eV": {"r²SCAN": 4.34, "HSE06": 4.45, "DD-PBE0": 4.87, "HISS": 5.4, "HSE06, relaxed": 4.47}, "of_which_the_images'_correction_in_r²SCAN_eV": 0.08}, {"charge": "0", "starting_structures": "31, of which 9 gave electrons to the conduction band", "trapped_electrons": {"in_a_bond_whose_level_is_mixed_with_r²SCAN's_highest_valence_state,_or_lies_under_it": "In with 3 O (and gains 0.50 e), Ga with 3 O (and gains 0.58 e)", "closest_of_those_metals": "In–Ga at 2.74 Å, against 3.42 in the perfect film"}, "film's_change": {"furthest_move": "O by 0.70 Å", "move_over_0.5_Å": "1 O and 1 In", "bonds_broken": "1 In–O", "bonds_made": "2 Ga–O"}, "atoms_within_3.5_Å_xyz": "Ga -0.48 0.43 -1.46; In 1.33 -0.92 0.10; Zn 0.88 1.71 0.52; O -1.82 1.63 -1.08; O 0.80 -2.04 1.75; O 1.28 1.13 2.33; O 1.21 -1.92 -1.81; O -1.39 -0.92 -2.46; O 2.11 2.30 -0.78; O 0.29 1.11 -3.01; In 0.43 -0.60 3.22; O -0.32 3.19 0.97; Zn -2.24 2.54 0.57; O -1.63 -1.41 2.69; O 3.33 -0.82 0.35; Ga -0.51 -2.68 -2.19", "trapped_electrons'_Kohn–Sham_level_eV": {"HSE06": -2.03, "DD-PBE0": -2.82, "HISS": -2.72, "HSE06, relaxed": -2.02}, "formation_energy_eV": {"r²SCAN": 3.49, "HSE06": 3.31, "DD-PBE0": 3.35, "HISS": 3.75, "HSE06, relaxed": 3.31}}], "level_(+2/0)_from_the_conduction_edge_eV": {"r²SCAN": 1.03, "HSE06": 0.78, "DD-PBE0": 0.42, "HISS": 0.4, "HSE06, relaxed": 0.77}, "stable_charge_at_the_conduction_edge,_before_any_hop": {"r²SCAN": "+2", "HSE06": "+2", "DD-PBE0": "+2", "HISS": "+2", "HSE06, relaxed": "+2"}, "those_methods_agree_on_it": true, "levels_with_every_charge_at_the_chosen_site_eV": {"(+2/0)": {"r²SCAN": 0.03, "HSE06": -0.24, "DD-PBE0": -0.61, "HISS": -0.68, "HSE06, relaxed": -0.27}, "(+2/+1)": {"r²SCAN": 0.92, "HSE06": 0.66, "DD-PBE0": 0.31, "HISS": 0.28, "HSE06, relaxed": 0.62}, "(+1/0)": {"r²SCAN": -0.85, "HSE06": -1.14, "DD-PBE0": -1.52, "HISS": -1.65, "HSE06, relaxed": -1.16}}, "correlation_energy_U_there,_the_second_electron's_level_less_the_first's_eV": {"r²SCAN": -1.77, "HSE06": -1.8, "DD-PBE0": -1.83, "HISS": -1.93, "HSE06, relaxed": -1.78}, "notes": ["At charge +2, it settled further once its search was pooled with another in this cell.", "At charge +1, the program warns of unconfirmed_state in HSE06, DD-PBE0 and HISS."], "note_on_the_runs": "A run of rough relaxations has up to four, with the time of all and the steps of the longest.", "run_times": ["rough r²SCAN relaxations of a search, in our DFT code, 34 runs (160 to 161 atoms): 58 to 727 s each on 8 vCPUs (AMD EPYC, Intel Xeon).", "relaxations with a learned potential, and not DFT, 2 runs (160 atoms): 7 to 9 s each on one shared H100.", "rough r²SCAN relaxations of a search, in our DFT code, 16 runs (160 to 161 atoms): 125 to 2,006 s each on 4 vCPUs (AMD EPYC, AMD EPYC 9755, Intel Xeon).", "r²SCAN relaxation and single point, in our DFT code, 7 runs (160 to 161 atoms): 217 to 929 s each on 8 vCPUs (AMD EPYC, AMD EPYC 9755, Intel Xeon).", "single points in HSE06, DD-PBE0, HISS, with the search for lower states, in our DFT code, 2 runs (160 atoms): 41 to 166 s each on one H100.", "HSE06 relaxation and single point, in our DFT code, 2 runs (160 atoms): 23 to 65 s each on one H100.", "single points in HSE06, DD-PBE0, HISS, with the search for lower states, in our DFT code, 3 runs (160 to 161 atoms): 43 to 47 s each on one H200.", "HSE06 relaxation and single point, in our DFT code, 3 runs (160 to 161 atoms): 20 to 22 s each on one H200.", "the molecule O₂ in each method, in our DFT code (2 atoms): 48 s on one H200.", "r²SCAN force constants by finite differences, in our DFT code (161 atoms): 254 s on 8 vCPUs (AMD EPYC).", "single points in r²SCAN, HSE06, DD-PBE0, HISS, with the search for lower states, in our DFT code (161 atoms): 113 s on one H200.", "single points in HSE06, with the search for lower states, in our DFT code (161 atoms): 37 s on one H200."]}